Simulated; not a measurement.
{"formula": "Y2WO6", "space_group": "P2_12_12_1", "property": "point defect", "of": {"defect": "Zr on Y's site", "site": ["Y", "4a", 0.0196, 0.103, 0.4656]}, "method": {"name": "r²SCAN supercell at one k-point, searched from several starting structures in PBEsol, corrected for its size, and set against HSE06's band edges", "program": "VASP 6.6.1, with our DFT code for the band edges and the permittivity, and pydefect 0.10.1 for the correction"}, "notes": ["Charges from +1 to −1 were calculated, in a supercell of 72 atoms whose images lie 10.4 Å apart. There, at one mean-value k-point, away from Γ, VASP relaxed eleven defect structures with PBEsol, and then, with r²SCAN, the best at each charge that the defect held. A relaxation stops, often at its first step in the second functional, once it is predicted to gain under 4 meV more in the first or 8 meV in the second, and that gain is counted. One that runs out of steps may have up to 50 meV left. The size correction (after Kumagai and Oba) uses a static permittivity of 16.9 to 19.6 by axis. Of two sites it is on the one that is lowest at a charge of +1, by 0.38 eV in PBEsol. Its other charges were started only there, and on another site its levels may differ.", "Only the nearest neighbours are listed, so longer bonds may be left out. In such a compound of W, HSE06's gap may be too wide as well as too narrow, and the levels' depths err with it. The edges' error also passes into the formation energies of charged states, and of those with a shallow or localised carrier.", "The remaining notes are on the crystal's structure and ground state.", "A real form can lie above another if it is made at high pressure or temperature. DFT can also misrank two forms, as r²SCAN puts rutile above anatase, and hcp Co above bcc.", "In a wide-gap oxide of Ti, V, Nb, Ta, Mo or W, the gap in r²SCAN is typically 0 to 15% below the measured edge of absorption, by our tests."], "caution": "Some of these results are doubtful; see the notes after them.", "structure": {"cell": {"a": 5.22, "b": 9.049, "c": 9.905}, "sites": [["Y", "4a", 0.0196, 0.103, 0.4656], ["Y", "4a", 0.0369, 0.2195, 0.8719], ["W", "4a", 0.0392, 0.495, 0.3471], ["O", "4a", 0.0827, 0.8439, 0.0307], ["O", "4a", 0.1749, 0.9528, 0.2965], ["O", "4a", 0.1831, 0.6374, 0.8194], ["O", "4a", 0.1932, 0.6392, 0.2365], ["O", "4a", 0.2307, 0.1129, 0.0679], ["O", "4a", 0.2525, 0.4102, 0.9936]], "relaxed_in": "r²SCAN", "starting_structure": "a measured one from the Crystallography Open Database"}, "values": {"host_band_gap_eV": 4.99, "stable_charges": [1, 0], "further_charges_may_be_stable": true, "transition_levels": [{"charges": "+1/0", "above_valence_band_eV": 3.84, "below_conduction_band_eV": 1.15, "kind": "electron localised at the defect"}], "formation_energy_with_fermi_level_at_valence_band_top_eV": {"+1": -3.29, "0": 0.55}, "formation_energy_with_fermi_level_in_mid_gap_eV": -0.79, "growth_for_these_energies": {"favours_the_defect": "most", "chemical_potentials_from_elements_at_0_K_eV": {"Zr": -4.9, "Y": -5.39}, "in_equilibrium_with": ["elemental W", "solid Y₂W₃O₁₂ (structure by analogy)", "solid ZrO₂ from the Materials Project"]}, "unpaired_electrons": {"+1": 0, "0": 1}, "capture_of_a_carrier": {"charge_before": 0, "captures": "hole", "zero_phonon_line_eV": 3.84, "relaxation_energy_eV": 0.96, "mean_phonon_energy_meV": 77, "huang_rhys_factor": 12.4, "classical_barrier_to_nonradiative_capture_eV": 2.17, "emission_peak_if_radiative_eV": 2.88, "emission_width_at_300_K_eV": 0.67}}, "ground_state": {"method": "r²SCAN", "program": "our DFT code", "energy_above_hull_meV_per_atom": 16, "magnetic_order": "none"}, "notes_on_the_results": {"notes": ["Aligned by the mean electrostatic potential, HSE06's valence-band top lies 0.74 eV below r²SCAN's, and its conduction-band bottom 0.44 eV above r²SCAN's, whose gap is 3.81 eV with the supercell's settings. These values leave out spin–orbit coupling, which narrows the ground state's gap by 0.08 eV. Unless it is said below, a deep level stays put while those edges move, so its depth changes by that edge's shift.", "At the level (+1/0) the electron is localised on a single W (one with 6 O neighbours). Its energy is taken from the orbital that it fills, in the distorted cell with that orbital empty, since r²SCAN would spread it out, and moves with the conduction-band bottom from r²SCAN to HSE06. It isn't known whether the defect can turn negative, since no starting structure put a second electron into the first one's distortion.", "At a charge of +1, it has 7 O at 2.07 to 2.54 Å, where Y had 7 O at 2.23 to 2.56 Å. At a charge of 0 the defect has the localised electron. 70% of its orbital is on one W, with 7% on one O nearby. The W's 6 bonds to O, of 1.84 to 2.05 Å, lengthen by between 0.00 and 0.12 Å.", "At a charge of 0 the defect can capture a hole from the valence-band top, which frees 3.84 eV. The atoms then move, by 1.9 amu^½ Å in mass-weighted distance, and give 0.96 eV to phonons, so the emission peaks at 2.88 eV. Of that relaxation, 0.33 eV is the correction for the cell's size, mostly for the ions' polarisation beyond it. The motion and its forces are only those within the cell. By the forces that set off that motion, the phonons' mean energy is 77 meV, and so the Huang–Rhys factor is 12. That makes the band 0.64 eV wide at half its height in the cold, and 0.67 eV at 300 K. The two states' parabolas cross 2.2 eV up, which is the classical barrier to capture without light. Any error in HSE06's gap passes into these energies. Stiff modes rule the phonons' mean energy, so the Huang–Rhys factor is a lower bound. This isn't the light of a transition within Zr's own d or f shells, which wasn't calculated. The hole is taken from its band's edge, though by this method it first traps itself in this crystal, by 1.03 eV, which would lower the zero-phonon line by as much. In our tests in GaN, this method's emission peaks were 0.15 to 0.9 eV too low.", "Where Zr has a partly filled d or f shell, its levels are less sure, since r²SCAN misplaces such a shell. At a charge of −1 the extra electrons spread widely from each of the search's usual starting structures that settled in PBEsol, whose conduction band lies too low. So four distorted starting structures were relaxed again at a k-point where that band lies 0.07 eV higher. None gave a settled structure with those electrons localised in the gap. A DX centre isn't ruled out.", "By this method an electron also traps itself in the perfect crystal, by 0.71 eV, so no more than the rest of its depth binds it to the defect.", "O₂ is taken as no richer than at 1000 K and 1 bar, and all else is at 0 K. With the Fermi level less than 3.29 eV above the valence-band top its energy is below zero, so it would form until it had pushed the Fermi level back.", "The remaining notes are on the crystal's structure and ground state.", "The crystal lies 16 meV per atom above another structure of this formula, one from the Materials Project in space group P2/c."], "on_the_method": {"known_error": "Twenty donors' levels were 0.15 eV from measured ones on average, but the seven deeper than 0.1 eV were 0.4 off and the worst 1.4; formation energies were 0.5 eV off for Schottky and Frenkel pairs, nearly all in halides, and a like calculation of neutral oxygen vacancies was 0.8 eV off."}}, "run_times": {"this_property": ["Our DFT code, r²SCAN single point (36 atoms, 24 k-points): 27 s on 4 vCPUs (AMD EPYC).", "Our DFT code, HSE06 single point with band energies (36 atoms, 12 k-points, bands at 3 k-points): 3.7 min on 16 vCPUs (AMD EPYC).", "Our DFT code, r²SCAN single point with band energies (36 atoms, 54 k-points, bands at 4 k-points): 15 s on 16 vCPUs (AMD EPYC).", "Our DFT code, r²SCAN DFPT Γ-point phonons, permittivity and Born charges with their ground state (36 atoms, 24 k-points, further k-points of its own for the field's response): 2.8 min on 16 vCPUs (AMD EPYC).", "pydefect, finite-size charge corrections, 19 runs: 2 to 3 s each on 4 vCPUs (AMD EPYC), summing to 43 s.", "Its runs, timed or not, include those on the perfect crystal, and any on an element, but not those behind its hull of competing phases."]}}